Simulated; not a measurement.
{"formula": "Pd8CuP2", "space_group": "C2/m", "property": "plasma frequency and Fermi velocity", "method": {"name": "r²SCAN", "program": "The DFT code and BoltzTraP2 26.3.1", "known_error": "In our tests on 28 metals, its plasma frequencies missed the measured ones by 13% in the median and were mostly too high, most of all in the magnets Fe and FeSn, at 1.7 and 2.6 times the measured."}, "notes": ["BoltzTraP2 interpolated the bands from 2860 irreducible k-points. The sums over the Fermi surface are at 300 K, without spin–orbit coupling. The plasma frequency is Drude's, unscreened. All electrons are taken to have one mean free path λ, which isn't calculated. Correlations that make electrons heavier are left out."], "structure": {"cell": {"a": 7.23, "b": 10.6, "c": 4.349, "beta": 105.17}, "sites": [["Pd", "4g", 0, 0.2429, 0], ["Pd", "4i", 0.3767, 0, 0.1855], ["Pd", "8j", 0.1957, 0.1284, 0.5905], ["Cu", "2a", 0, 0, 0], ["P", "4h", 0, 0.3219, 0.5]], "relaxed_in": "r²SCAN", "starting_structure": "a calculated one from the Alexandria database"}, "values": {"plasma_frequency_eV": 4.06, "rms_fermi_velocity_1e5_m_per_s": 4.67, "resistivity_times_mean_free_path_1e-16_ohm_m2": 15.1, "lowest_plasma_frequency_eV": 3.72, "highest_plasma_frequency_eV": 4.29, "resistivity_times_mean_free_path_along_best_axis_1e-16_ohm_m2": 13.9, "resistivity_times_mean_free_path_along_worst_axis_1e-16_ohm_m2": 17.5}, "ground_state": {"method": "r²SCAN", "program": "dft", "energy_above_hull_meV_per_atom": 26, "magnetic_order": "none"}, "notes_on_the_results": {"notes": ["The plasma frequency is 4.29 eV at 18° from [10−1], 4.14 along b and 3.72 at 11° from [101], with a root mean square of 4.06. On their own k-mesh, these sums have 0.42 states per eV and atom at the Fermi level.", "The resistivity times λ is 13.9 × 10⁻¹⁶ Ω m² at 24° from [10−1], 14.4 along b and 17.5 at 5° from [101], with a harmonic mean of 15.1."]}, "run_times": {"this_property": ["r²SCAN single point with band energies, 11 runs (11 atoms, 288 k-points): from 9 s (bands at 144 k-points) to 30 s (bands at 715 k-points) on 16 vCPUs (AMD EPYC), summing to 3.8 min.", "BoltzTraP2, band interpolation and Boltzmann transport, 4 runs (11 atoms, 5 bands): from 3 s (144 irreducible k-points) to 39 s (2,860 irreducible k-points) on 4 vCPUs (Intel Xeon), summing to 53 s.", "Together these used 64 vCPU-minutes."]}}